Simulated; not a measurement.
{"formula": "KCuC2", "space_group": "P4_2/mmc", "property": "elastic stiffness", "method": {"name": "r²SCAN, from the stresses under strains of about 1% with the atoms relaxed, at 0 K", "program": "dft", "known_error": "In our tests of r²SCAN on semiconductors and insulators without moments, the bulk modulus was typically 6% from the measured one (167 crystals), and the shear modulus 4%, mostly too high (57)."}, "notes": ["The constants are the independent ones, in Voigt's notation, with x along a and y in the plane of a and b.", "The first three moduli are a polycrystal's, as Hill's means of Reuss's and Voigt's bounds, and they give the sound speeds and the Debye temperature. The hydrostatic bulk modulus is a single crystal's, in the limit of zero pressure. The minimum conductivity is Cahill's estimate of what vibrations alone would carry in the same solid fully disordered, at high temperature, and isn't the crystal's.", "An elastically stable crystal can still have unstable vibrations.", "The remaining notes are on the crystal's structure and ground state.", "In an intermetallic compound, boride, carbide or silicide of a transition metal, the gap in r²SCAN can be too wide as well as too narrow."], "caution": "Some of these results are doubtful; see the notes after them.", "values": {"bulk_modulus_GPa": 32.9, "shear_modulus_GPa": 15.9, "young_modulus_GPa": 41.0, "poisson_ratio": 0.29, "elastically_stable": true, "elastic_constants_GPa": {"C11": 196, "C12": 4.2, "C13": 8.0, "C33": 16.6, "C44": 3.5, "C66": 1.8}, "density_g_per_cm3": 2.34, "hydrostatic_bulk_modulus_GPa": 15.9, "bulk_modulus_bounds_GPa": [15.9, 49.8], "shear_modulus_bounds_GPa": [4.1, 27.6], "universal_anisotropy_index": 31, "bulk_over_shear_modulus": 2.07, "young_moduli_along_x_y_z_GPa": [192, 192, 16.0], "linear_compressibilities_along_x_y_z_per_TPa": [2.7, 2.7, 57.6], "longitudinal_sound_speed_km_per_s": 4.81, "transverse_sound_speed_km_per_s": 2.61, "mean_sound_speed_km_per_s": 2.91, "debye_temperature_K": 307, "minimum_lattice_thermal_conductivity_W_per_m_K": 0.7}, "structure": {"cell": {"a": 4.879, "c": 7.565}, "sites": [["K", "2e", 0, 0, 0.25], ["Cu", "2b", 0.5, 0.5, 0], ["C", "4k", 0.1276, 0.5, 0.5]], "relaxed_in": "r²SCAN", "starting_structure": "a measured one from the Crystallography Open Database"}, "ground_state": {"method": "r²SCAN", "program": "dft", "energy_above_hull_meV_per_atom": 261, "magnetic_order": "none"}, "notes_on_the_results": {"notes": ["The crystal is so anisotropic that its polycrystal's moduli are only a rough guide."]}, "run_times": {"this_property": ["r²SCAN relaxation in a fixed cell for the elastic constants, 2 runs (8 atoms, 100 k-points, 4 steps): 7 to 8 s each on 16 vCPUs (AMD EPYC).", "r²SCAN relaxation in a fixed cell for the elastic constants, 3 runs (8 atoms, 100 k-points, 3 steps): 10 to 12 s each on 4 vCPUs (AMD EPYC), summing to 34 s.", "Together these used 6.3 vCPU-minutes."]}}